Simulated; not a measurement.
{"formula": "Rb4GeSiTe6", "space_group": "P1", "property": "relaxed structure and formation energy", "method": {"name": "r²SCAN+rVV10", "program": "dft"}, "notes": ["The values with spin–orbit coupling rest on a further run, with no atom moved. All the others leave it out.", "The hull is built from a list of measured and predicted phases of these elements, in the same method. Most of those were relaxed by a learned potential and then loosely by DFT, which in a few left the potential's cell as it was.", "A label such as Rb1 counts that element's sites, in the structure's order.", "Our list of phases has no other structure of this formula, so none was compared.", "Without spin–orbit coupling, a narrow gap in r²SCAN+rVV10 of a compound of Sb, Te, Hg or Tl can be too wide as well as too narrow."], "values": {"formation_energy_eV_per_atom": -0.772, "energy_above_hull_meV_per_atom": 19, "cohesive_energy_eV_per_atom": 3.04, "band_gap_eV": 1.15, "gap_is_direct": false, "least_direct_gap_eV": 1.24, "density_g_per_cm3": 4.15, "volume_Å3_per_atom": 40.32, "magnetic_order": "none", "formation_energy_with_spin_orbit_eV_per_atom": -0.769, "band_gap_with_spin_orbit_eV": 1.09, "least_direct_gap_with_spin_orbit_eV": 1.17, "dimensions_of_bonding": 3, "is_polar": true, "nearest_neighbours_Å": {"Si–Te": 2.46, "Ge–Te": 2.53, "Rb–Te": 3.61}, "neighbours": {"Rb1 and Rb4": "7 Te at 3.61 to 4.12 Å [1 more Te at 4.67 Å]", "Rb2 and Rb3": "7 Te at 3.63 to 4.22 Å", "Ge": "4 Te (2 at 2.53, 1 at 2.65 and 1 at 2.68 Å) [GeTe₄ tetrahedron, angles 91 to 118°]", "Si": "4 Te at 2.46 to 2.61 Å [SiTe₄ tetrahedron, angles 95 to 117°]", "Te1 and Te4": "1 Si at 2.58 to 2.61 Å, 1 Ge at 2.65 to 2.68 Å (Si–Te–Ge 87°) and 4 Rb at 3.72 to 4.22 Å", "Te2 and Te6": "1 Si at 2.46 to 2.47 Å and 5 Rb at 3.61 to 3.83 Å", "Te3 and Te5": "1 Ge at 2.53 Å and 5 Rb at 3.61 to 3.82 Å"}, "shortest_distances_of_other_pairs_Å": {"Ge–Si": 3.62}, "lowest_mixture_of_other_formulas": [{"formula": "Rb2SiTe4", "space_group": "P2_1/c", "share_of_atoms": 0.583, "formation_energy_eV_per_atom": -0.715, "structure_is_by_analogy": true}, {"formula": "Rb3GeTe3", "space_group": "C2/c", "share_of_atoms": 0.389, "formation_energy_eV_per_atom": -0.963, "structure_is_by_analogy": true}, {"formula": "Ge", "share_of_atoms": 0.028}], "energy_above_that_mixture_meV_per_atom": 19}, "structure": {"cell": {"a": 7.463, "b": 7.998, "c": 9.471, "alpha": 73.16, "beta": 71.96, "gamma": 66.48}, "sites": [["Rb", "1a", 0, 0, 0], ["Rb", "1a", 0.2583, 0.3425, 0.1993], ["Rb", "1a", 0.4581, 0.7371, 0.4377], ["Rb", "1a", 0.7192, 0.073, 0.637], ["Ge", "1a", 0.7229, 0.594, 0.0037], ["Si", "1a", 0.9961, 0.4814, 0.6349], ["Te", "1a", 0.0852, 0.5791, 0.8378], ["Te", "1a", 0.2017, 0.1602, 0.6025], ["Te", "1a", 0.513, 0.9251, 0.0337], ["Te", "1a", 0.6425, 0.4915, 0.7906], ["Te", "1a", 0.7377, 0.3424, 0.2393], ["Te", "1a", 0.982, 0.7247, 0.4038]], "relaxed_in": "r²SCAN+rVV10", "before_relaxation": {"source": "a calculated one from the Open Quantum Materials Database", "space_group": "P1", "cell": {"a": 7.571, "b": 8.228, "c": 9.773, "alpha": 74.81, "beta": 72.72, "gamma": 66.97}, "sites": [["Rb", "1a", 0, 0, 0], ["Rb", "1a", 0.2278, 0.3349, 0.2202], ["Rb", "1a", 0.4691, 0.731, 0.4299], ["Rb", "1a", 0.6978, 0.0653, 0.6491], ["Ge", "1a", 0.7122, 0.5885, 0.0045], ["Si", "1a", 0.9844, 0.4773, 0.6471], ["Te", "1a", 0.0753, 0.5649, 0.8504], ["Te", "1a", 0.1764, 0.1615, 0.6109], ["Te", "1a", 0.5163, 0.9147, 0.0389], ["Te", "1a", 0.6308, 0.4961, 0.789], ["Te", "1a", 0.7159, 0.3447, 0.2307], ["Te", "1a", 0.983, 0.7118, 0.4257]]}}, "notes_on_the_results": {"notes": ["DFT reaches this structure both by itself and after a learned potential has taken the relaxation's first steps. No distortion of lower symmetry was looked for, except any that an order of spins or orbitals brings, so the crystal may be unstable against one.", "Through its 4 Te, Ge shares an edge with 1 Si. Through its 4 Te, Si shares an edge with 1 Ge. That count leaves out Rb.", "The formation energy is relative to bcc Rb, diamond Ge, diamond Si and trigonal Te.", "No moments survive from a start with parallel spins.", "The band gap is indirect, from a point near k = (0, 0.32, 0.27) to the zone-boundary point k = (0, 0.5, 0). At their nearest, the two edges' k-points lie 0.27 Å⁻¹ apart. The least direct gap lies at a point near k = (−0.06, 0.32, 0.08). Here k is in the reciprocal axes of the conventional cell."], "on_the_method": {"known_error": "On compounds with a large volume per atom in our tests, it missed measured formation enthalpies by 0.06 eV per atom and volumes by 1.7% on average. Its competing phases and elements may have used any of our builds. Put on one zero, their energies agreed within 0.13 meV per atom in nine of ten, but about one magnetic run in fifty ended in another state."}}, "run_times": {"relaxation_and_ground_state": ["The learned potential PET-MAD, first guess at the structure, which DFT may not use (12 atoms): 13 s on 4 vCPUs (AMD EPYC).", "r²SCAN+rVV10 single point, 2 runs (12 atoms, spin-polarised): 18 s (18 k-points) and 22 s (3×3×3 k-mesh) on 16 vCPUs (Intel Xeon).", "r²SCAN+rVV10 single point (12 atoms, 18 k-points): 27 s on 4 vCPUs (Intel Xeon).", "r²SCAN+rVV10 relaxation, 3 runs (12 atoms): from 7 s (12 k-points, 6 steps) to 40 s (90 k-points, 2 steps) on 16 vCPUs, summing to 60 s.", "r²SCAN+rVV10 single point with band energies, 4 runs (12 atoms, 3×3×3 k-mesh): from 16 s (bands at 30 k-points) to 29 s (bands at 93 k-points) on 16 vCPUs (Intel Xeon), summing to 86 s.", "r²SCAN+rVV10+SOC single point with band energies (12 atoms, 18 k-points, bands at 14 k-points): 54 s on 16 vCPUs (Intel Xeon).", "Together these used 67 vCPU-minutes."]}}